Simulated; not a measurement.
{"formula": "NaV2AsO8", "space_group": "C2/m", "property": "refractive index and optical absorption", "method": {"name": "r²SCAN by independent particles, moved to HSE06's gap, without excitons, local fields, phonons or spin–orbit coupling", "program": "dft", "known_error": "In our tests on 54 crystals with direct gaps over 1.2 eV, it missed the refractive index measured below the gap by 3% on average, while Abbe numbers were about a quarter too high, and absorption near the edge was often only half the measured."}, "notes": ["The onsets share the error of HSE06's gap. In our tests on 25 oxides of early transition metals to which it gave 2 to 4 eV, HSE06 missed the measured gap, mostly an edge of absorption, by 0.4 eV on average, and was usually too wide.", "Coordinates of k are in the reciprocal axes of the conventional cell.", "The remaining notes are on the crystal's structure and ground state.", "In a chromate or an alkali metal's vanadate, the gap in r²SCAN can be too wide, as four were by 15 to 23% in our tests."], "structure": {"cell": {"a": 8.372, "b": 5.484, "c": 6.744, "beta": 89.41}, "sites": [["Na", "2a", 0, 0, 0], ["V", "4i", 0.3628, 0, 0.2828], ["As", "2c", 0, 0, 0.5], ["O", "4i", 0.2156, 0, 0.4615], ["O", "4i", 0.2902, 0, 0.0644], ["O", "8j", 0.0205, 0.2304, 0.6929]], "relaxed_in": "r²SCAN", "starting_structure": "a calculated one from the Alexandria database"}, "values": {"refractive_index_at_long_wavelengths": 1.96, "electronic_permittivity": 3.84, "refractive_index_at_589_nm": 2.01, "refractive_index_at_589_nm_by_polarisation": {"at 11° from a": 1.97, "along b": 1.98, "at 10° from c": 2.09}, "birefringence_at_long_wavelengths": 0.109, "birefringence_at_589_nm": 0.114, "abbe_number": 25, "onset_of_direct_absorption_at_1_per_μm_eV": 4.34, "onset_above_band_gap_eV": 0.35, "onset_of_direct_absorption_at_10_per_μm_eV": 4.82, "direct_absorption_at_589_nm_per_μm": 0, "efficiency_of_an_ideal_solar_cell_0.5_μm_thick_by_direct_absorption_percent": 0.0}, "ground_state": {"method": "r²SCAN", "program": "dft", "energy_above_hull_meV_per_atom": 15, "magnetic_order": "none"}, "notes_on_the_results": {"notes": ["Every transition is moved up by 1.23 eV, which makes the least direct gap 4.33 eV, as in HSE06. The band gap in HSE06 is 3.99 eV, and without phonons nothing is absorbed between the two.", "The transition across r²SCAN's least direct gap, at a point near k = (1, 0.24, 0), is weak: its Kane energy 2|p|²/m is 0.20 eV, as a mean over polarisations. The first transition at that point whose mean Kane energy is 1 eV or more lies 2.83 eV higher.", "Some polarisation reaches 1 per μm at 4.33 eV, and at 4.68 eV all of them do, a spread of 0.35 eV. The first polarisation lies at 37° from c and the last along b, 90° apart.", "Up to 11 eV, the mean ε₂, smoothed by 0.1 eV, has 5 peaks, of which the lowest in energy and the most prominent are 4.6 at 5.7 eV, 5.0 at 7.4 eV, 4.9 at 8.1 eV and 4.1 at 9.4 eV."]}, "run_times": {"this_property": ["HSE06 single point with band energies (12 atoms, 75 k-points, bands at 8 k-points): 28 s on 16 vCPUs (Intel Xeon).", "r²SCAN single point with independent-particle optics (12 atoms, 120 k-points, 60-point k-mesh for the optics, 94 bands, k·p interpolation between the k-points): 73 s on 4 vCPUs (Intel Xeon).", "r²SCAN single point with independent-particle optics (12 atoms, 120 k-points, 1 k-point for the optics, 29 empty bands): 25 s on 4 vCPUs (Intel Xeon).", "Together these used 14 vCPU-minutes."]}}